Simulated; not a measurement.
{"formula": "PbUO4", "space_group": "Pbcm", "property": "elastic stiffness", "method": {"name": "r²SCAN, from the stresses under strains of about 1% with the atoms relaxed, at 0 K", "program": "dft", "known_error": "In our tests of r²SCAN on semiconductors and insulators without moments, the bulk modulus was typically 6% from the measured one (167 crystals), and the shear modulus 4%, mostly too high (57)."}, "notes": ["The constants are the independent ones, in Voigt's notation, with x along a and y in the plane of a and b.", "The first three moduli are a polycrystal's, as Hill's means of Reuss's and Voigt's bounds, and they give the sound speeds and the Debye temperature. The hydrostatic bulk modulus is a single crystal's, in the limit of zero pressure. The minimum conductivity is Cahill's estimate of what vibrations alone would carry in the same solid fully disordered, at high temperature, and isn't the crystal's.", "An elastically stable crystal can still have unstable vibrations.", "The values leave out spin–orbit coupling.", "The remaining notes are on the crystal's structure and ground state.", "Where empty 5f levels set the gap, that in r²SCAN can be far narrower than a hybrid functional's, and we haven't tested it against measurement.", "With spin–orbit coupling a gap in r²SCAN is usually too narrow, so it needn't be nearer the real one than the gap without."], "values": {"bulk_modulus_GPa": 85.7, "shear_modulus_GPa": 34.1, "young_modulus_GPa": 90.2, "poisson_ratio": 0.32, "elastically_stable": true, "elastic_constants_GPa": {"C11": 99.4, "C12": 62.2, "C13": 50.7, "C22": 195, "C23": 54.2, "C33": 178, "C44": 33.4, "C55": 26.1, "C66": 22.2}, "density_g_per_cm3": 9.2, "hydrostatic_bulk_modulus_GPa": 81.7, "bulk_modulus_bounds_GPa": [81.7, 89.6], "shear_modulus_bounds_GPa": [31.4, 36.7], "universal_anisotropy_index": 0.94, "bulk_over_shear_modulus": 2.51, "young_moduli_along_x_y_z_GPa": [72.7, 153, 149], "linear_compressibilities_along_x_y_z_per_TPa": [7.33, 1.98, 2.93], "longitudinal_sound_speed_km_per_s": 3.77, "transverse_sound_speed_km_per_s": 1.92, "mean_sound_speed_km_per_s": 2.16, "debye_temperature_K": 258, "minimum_lattice_thermal_conductivity_W_per_m_K": 0.69}, "structure": {"cell": {"a": 5.586, "b": 7.98, "c": 8.248}, "sites": [["Pb", "4d", 0.4947, 0.2049, 0.25], ["U", "4a", 0, 0, 0], ["O", "4c", 0.8425, 0.25, 0], ["O", "4d", 0.1357, 0.0395, 0.25], ["O", "8e", 0.2963, 0.0863, 0.5782]], "relaxed_in": "r²SCAN", "starting_structure": "a calculated one from the Materials Project"}, "ground_state": {"method": "r²SCAN", "program": "dft", "energy_above_hull_meV_per_atom": 0, "magnetic_order": "none"}, "run_times": {"this_property": ["r²SCAN relaxation in a fixed cell for the elastic constants, 7 runs (24 atoms, 54 k-points): from 11 s (1 step) to 84 s (6 steps) on 16 vCPUs (AMD EPYC), summing to 5.0 min."]}}